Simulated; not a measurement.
{"formula": "Pd2Sn", "space_group": "Pnma", "property": "orbital make-up of the electronic states", "method": {"name": "r²SCAN, with Löwdin's projections of the states", "program": "our DFT code", "known_error": "In our tests on 61 crystals, our DFT code and VASP agreed within 0.05 eV on a centre and 1 point on a share nine times in ten, but another choice of orbitals often changes a share by 10 to 60% of itself, and typically moves a centre by 0.1 eV, or by 0.3 for an early metal's d and 0.7 for a metal's p."}, "notes": ["Our DFT code projects the states on free atoms' orbitals, made orthogonal by Löwdin's method, and our own script averages over energy, so counts and shares are approximate.", "A shell's centre is the mean energy of the middle 80% of its filled states, over all its element's atoms, and its marks are the means around their 10% and 90% points. Its count includes its share of the bonds, so a formally empty shell has one too.", "Energies are from the Fermi level, and states are counted down to −12 eV, or −17 for Sn 5s and Sn 5p. A shell may have gaps between its marks, so its centre is a mean and needn't be a level. Weight in a distant band can pull a mark far out, and the centre too.", "Densities of states are of both spins, and are converged to about 5%, except beside narrow peaks and in dips. Those at the Fermi level are averaged over about 0.1 eV, so beside a steep edge they take in its tail.", "The rest of the states lies in shells that aren't named, such as most elements' outer s, or in no orbital, as between the atoms. Most metals' empty p shells aren't projected on, so their neighbours' counts and shares take in part of that weight.", "These states are calculated without spin–orbit coupling, which would split Sn 5p."], "structure": {"cell": {"a": 5.715, "b": 4.329, "c": 8.156}, "sites": [["Pd", "4c", 0.0467, 0.25, 0.2082], ["Pd", "4c", 0.1717, 0.25, 0.5609], ["Sn", "4c", 0.2053, 0.25, 0.8887]], "relaxed_in": "r²SCAN", "starting_structure": "a calculated one from the Materials Project"}, "values": {"filled_shells": {"Pd 4d": {"electrons_per_atom": 9.4, "centre_eV": -3.28, "lower_mark_eV": -5.1, "upper_mark_eV": -1.7}, "Sn 5s": {"electrons_per_atom": 1.3, "centre_eV": -8.35, "lower_mark_eV": -10.0, "upper_mark_eV": -2.5}, "Sn 5p": {"electrons_per_atom": 2.6, "centre_eV": -4.07, "lower_mark_eV": -6.4, "upper_mark_eV": -0.8}}, "states_at_the_fermi_level_per_eV_per_atom": 0.36, "mean_states_per_eV_per_atom_in_ranges_from_the_fermi_level": {"−1.5 to 0 eV": 0.4, "−0.3 to 0 eV": 0.35, "0 to 0.3 eV": 0.35, "0 to 1.5 eV": 0.34}, "shares_at_the_fermi_level_percent": {"Pd 4d": 46, "Sn 5p": 38, "Sn 5s": 6, "the rest": 10}, "states_at_the_fermi_level_per_eV_per_atom_of_its_element": {"Pd 4d": 0.25, "Sn 5s": 0.062, "Sn 5p": 0.41}}, "ground_state": {"method": "r²SCAN", "program": "our DFT code", "energy_above_hull_meV_per_atom": 0, "magnetic_order": "none"}, "notes_on_the_results": {"notes": ["Within 1.5 eV of the Fermi level the density of states, per eV and atom and averaged over about 0.1 eV, is highest (0.74) at the lower end of that range. Within 1.5 eV of the Fermi level it is lowest (0.25) at −0.45 eV."]}, "run_times": {"this_property": ["Our DFT code, r²SCAN single point with density of states (12 atoms, 240 k-points, 1,440-point k-mesh for the density of states): 60 s on 16 vCPUs (AMD EPYC)."]}}